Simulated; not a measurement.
{"subject": "SiGe with P on 3.12% of the Si sites (7.3×10²⁰ cm⁻³)", "series": ["Dopants on 3.12% of the Si sites of SiGe (7.3×10²⁰ cm⁻³)", "P on Si in SiGe"], "host": {"name": "SiGe", "space_group": "F-43m", "conventional_vectors_ang": {"a": [5.547, 0.0, 0.0], "b": [0.0, 5.547, 0.0], "c": [0.0, 0.0, 5.547]}, "about": "Its lattice was relaxed beforehand in our DFT code, with r²SCAN. It's an ordered model of an alloy whose real crystals are usually disordered.", "conduction_edge_at": "0.83 of the way from Γ to X", "valence_edge_at": "Γ"}, "cell": {"about": "One neutral dopant in a periodic cell with the undoped lattice, so the dopants form an ordered array, all of them substitutional, with no pairs, clusters or compensating defects. It doesn't show whether so much can be dissolved, or how much of it would be active in a real sample. In particular, one neutral dopant can't form a negative DX centre by taking another's electron.", "formula": "Ge32Si31P", "nearest_dopants_apart_ang": 11.1, "vectors_ang": [[11.094, 0.0, 0.0], [0.0, 11.094, 0.0], [0.0, 0.0, 11.094]]}, "structure": {"method": "r²SCAN in VASP 6.6.1 (our patched build), on a k-mesh of 3×3×3, through Γ, with our own optimiser. PBEsol first relaxed 6 starts with no symmetry in a cell of 64 atoms: the dopant on its site, with its neighbours moved out or in, with a bond broken in either of two ways, and shaken. r²SCAN then relaxed the lowest few there, each with the symmetry that it nearly had, and the best once more with no symmetry and a bond stretched. A form with less symmetry is taken only if it's lower by about 0.03 eV. In r²SCAN, a dopant whose valence differs from the replaced atom's began with a moment, and unless one is given lost it, or was lower without it. A hybrid's own relaxation, which wasn't run, might trap a carrier that this leaves free.", "site": "Si site, beside 4 Ge", "point_group": "-43m", "keeps_the_site's_symmetry": true, "dopant's_move_ang": 0.0, "bonds_ang": ["Ge 2.417", "Ge 2.417", "Ge 2.417", "Ge 2.417"], "the_replaced_atom's_bonds_ang": ["Ge 2.402", "Ge 2.402", "Ge 2.402", "Ge 2.402"], "atoms_near_the_dopant_ang": ["P 0.000 0.000 0.000", "Ge -1.396 -1.396 -1.396", "Ge -1.396 1.396 1.396", "Ge 1.396 -1.396 1.396", "Ge 1.396 1.396 -1.396", "Si 0.019 2.773 2.773", "Si -0.019 2.773 -2.773", "Si -0.019 -2.773 2.773", "Si 0.019 -2.773 -2.773", "Si 2.773 0.019 2.773", "Si 2.773 -0.019 -2.773", "Si 2.773 2.773 0.019", "Si 2.773 -2.773 -0.019", "Si -2.773 -0.019 2.773", "Si -2.773 0.019 -2.773", "Si -2.773 2.773 -0.019", "Si -2.773 -2.773 0.019"]}, "lattice_strain": {"method": "r²SCAN in VASP 6.6.1 (our patched build): the doped cell's stress, less the undoped cell's and corrected for the plane waves' cutoff and the forces left on its atoms, over the host's stiffness. This is the strain that would free the cell, to first order, averaged over the dopant's orientations. It includes the free carriers' own effect. The bands below are at the undoped lattice, and the gap's further change is the undoped host's under this strain, in r²SCAN.", "known_error": "Against measured lattices, for 17 dopants in Si, Ge, diamond, GaAs, GaSb and two oxides, the median error in the strain over the dopants' density was 0.25 Å³, or 9%, with every sign right, which passed our check. In those oxides, Nb's in SrTiO₃ was 1% too large, and Sn's in In₂O₃ 37% too small. It has no layered host.", "mean_linear_strain_percent": -0.068, "linear_strain_over_the_dopants'_density_ang3": -0.92, "gap's_further_change_eV": -0.003}, "bands": {"method": "Each method is a self-consistent run in VASP 6.6.1 (our patched build) on the structure above, with a Gaussian smearing of 0.08 eV and no spin–orbit coupling. Our own script unfolds its orbitals by projecting them on the host's Bloch states. A doped cell's band edge is where most of the weight of the host's edge state has gone, so the dopant's own states may lie in the gap beyond it. Where the dopant splits degenerate states, an edge or valley is the mean of those that fold onto one k-point of the cell. Changes are from the same cell with no dopant, and an edge's own shift is against the mean potential at the cores of the host's atoms beyond the dopant's neighbours. A share on an atom is that of the weight within all the atoms' spheres. Carriers count as free where over half of their orbital (or 35%, if that gives a whole number of them) lies on the host's few states nearest the edge, or nearly all on its nearest dozen, and the edge itself holds some. Two filled orbitals that share one such state evenly count as one. The plane waves reach 330 eV, with the PAW files Ge_GW, P_GW and Si_GW. The undoped host's Fermi surface for that many carriers comes from fine k-meshes of its primitive cell, in the same method, at 0 K, and gives the rigid bands' values. The unfolded band's shift and slope at 4 pairs of k-points then give the values with the dopant, and those with the same carriers in a uniform background in its place. Those points lie away from the array's Bragg planes, on HSE06's surface for the nearest of 0.5, 1, 2 or 3 carriers in the cell. An ordered array also slows an orbital just by mixing in the host's states that it folds nearby, as a random alloy wouldn't. So the slope is divided by that which the same mixture of up to 14 of the nearest would have in the rigid bands. The Fermi level and the edges keep the array's repulsion between those states, except among nearly level ones, whose mean is taken. The optical mass is ne²/ε₀ωp², with ωp unscreened, so a measured plasma edge lies lower by about √ε∞. It has no enhancement by phonons. None of these functionals has the carriers' dynamical screening, which narrows a real doped crystal's gap, and only the hybrid has part of their exchange. The array folds host states near the conduction edge onto each other, and the dopant's self-consistent potential mixes them. The scattering potential is the root-mean-square matrix element between those that first become nearly level, about 0.04 eV from the edge and 0.57 Å⁻¹ apart, times the cell's volume. Where a second band is nearly level at the same wavevector, the mean includes the element with it too, which may be zero by symmetry. In the Born approximation the rate of scattering between them goes as its square. It isn't a mobility, and says nothing of scattering between other states. It's left out where the dopant mixes them strongly with further levels.", "known_error": "The masses missed our check against measured plasma energies: for 10 pairs of host and dopant, HSE06's median error was 32%, and the meta-GGAs' 19 to 34%. In HSE06, Mo in In₂O₃ got no mass, and counts as a miss. P in Ge was within 1%, Sn in In₂O₃ about 10% too light, C in GaAs 45% too heavy, and Nb in SrTiO₃ 65% too light. Two labs' masses for Al in ZnO themselves differ by a factor of 1.8. The rise of the absorption edge, or of the Fermi level over the valence edge, missed our check: for 10 donors in oxides and GaN, HSE06's was always above the measured one, by a median of 0.24 eV, or 82%, and the meta-GGAs' by 0.23 to 0.29 eV. It had the right order in 39 of the 41 pairs of one lab's samples that differ by over 0.05 eV. The gap's narrowing by carriers missed our check: for Si in β-Ga₂O₃ and Zn in GaAs, HSE06 gave only about 12% of that inferred from measurements, and the meta-GGAs about 5%. In our tests on F in ZnO and Al in Si, a cutoff of 620 eV with finer grids moved the meta-GGAs' change of gap, Fermi level and mass by at most 1%. For Al in 54 atoms of Si, a finer k-mesh moved HSE06's by 3%, 1% and under 1%. The array's shape matters. For 147 dopants in two shapes of cell, scaled to one concentration, r²SCAN's change of gap differed by a median of 0.012 eV (28% of it), and for one in ten by over 0.04 eV, or more than its own size. Between two shapes of cell, for 120 donors and acceptors in r²SCAN, the dopant's effect on the Fermi level differed by a median of 0.006 eV (2% of its depth), and for one in ten by over 0.04 eV (9%). Its effect on the mass differed by under 4% of the mass for nine in ten.", "HSE06, a screened hybrid": {"k_mesh": "2×2×2, shifted off Γ", "spin": "It was run without spin.", "outcome": "Each dopant gives 1 free electron to the host's conduction band, or 7.3×10²⁰ cm⁻³.", "undoped_gap_eV": 1.091, "gap_change_eV": -0.014, "conduction_edge": {"shift_eV": -0.065, "weight_kept_percent": 96, "on_the_dopant_percent": 4.5}, "valence_edge": {"shift_eV": -0.051, "weight_kept_percent": 99, "on_the_dopant_percent": 1.4}, "next_valleys": [{"band": "conduction", "at": "L", "from_the_edge_when_undoped_eV": 0.427, "change_eV": -0.022}], "free_electrons": {"with_the_dopant": {"fermi_level_above_the_conduction_edge_eV": 0.223, "fermi_level_above_the_valence_edge_eV": 1.301, "optical_mass_in_electron_masses": 0.376, "unscreened_plasma_energy_eV": 1.64}, "undoped_in_a_uniform_background": {"gap_change_eV": -0.026, "fermi_level_above_the_conduction_edge_eV": 0.244, "optical_mass_in_electron_masses": 0.356, "unscreened_plasma_energy_eV": 1.69}, "undoped_with_rigid_bands": {"fermi_level_above_the_conduction_edge_eV": 0.242, "optical_mass_in_electron_masses": 0.358, "unscreened_plasma_energy_eV": 1.68, "states_at_the_fermi_level_per_eV_cm3": 4.8e+21}}, "band_at_the_fermi_surface": {"slope_over_the_undoped_band's": 0.95, "at_each_pair_of_k_points": [0.9, 0.92, 0.98, 0.98], "with_only_the_seven_nearest_put_down_to_the_array": 0.95, "with_the_array's_own_slowing": 0.86, "weight_kept_percent": 79, "on_the_dopant_percent": 6.8, "mostly_in_its_shell": "s", "on_the_replaced_atom_when_undoped_percent": 1.5}, "scattering_potential_for_electrons_eV_ang3": 2.0}, "r²SCAN, a meta-GGA": {"k_mesh": "6×6×6, shifted off Γ", "spin": "It was run without spin.", "outcome": "Each dopant gives 1 free electron to the host's conduction band, or 7.3×10²⁰ cm⁻³.", "undoped_gap_eV": 0.774, "gap_change_eV": -0.007, "conduction_edge": {"shift_eV": -0.062, "weight_kept_percent": 96, "on_the_dopant_percent": 5.0}, "valence_edge": {"shift_eV": -0.055, "weight_kept_percent": 99, "on_the_dopant_percent": 1.4}, "next_valleys": [{"band": "conduction", "at": "L", "from_the_edge_when_undoped_eV": 0.421, "change_eV": -0.024}], "free_electrons": {"with_the_dopant": {"fermi_level_above_the_conduction_edge_eV": 0.213, "fermi_level_above_the_valence_edge_eV": 0.979, "optical_mass_in_electron_masses": 0.392, "unscreened_plasma_energy_eV": 1.61}, "undoped_in_a_uniform_background": {"gap_change_eV": -0.008, "fermi_level_above_the_conduction_edge_eV": 0.234, "optical_mass_in_electron_masses": 0.367, "unscreened_plasma_energy_eV": 1.66}, "undoped_with_rigid_bands": {"fermi_level_above_the_conduction_edge_eV": 0.234, "optical_mass_in_electron_masses": 0.368, "unscreened_plasma_energy_eV": 1.66, "states_at_the_fermi_level_per_eV_cm3": 4.9e+21}, "rigid_bands'_change_with_spin_orbit_coupling": {"fermi_level's_depth_eV": 0.0, "optical_mass_percent": 0}}, "band_at_the_fermi_surface": {"slope_over_the_undoped_band's": 0.94, "at_each_pair_of_k_points": [0.87, 0.9, 0.98, 0.97], "with_only_the_seven_nearest_put_down_to_the_array": 0.93, "with_the_array's_own_slowing": 0.84, "weight_kept_percent": 78, "on_the_dopant_percent": 7.4, "mostly_in_its_shell": "s", "on_the_replaced_atom_when_undoped_percent": 1.5}, "scattering_potential_for_electrons_eV_ang3": 8.0}, "TASK, a meta-GGA made for band gaps": {"k_mesh": "6×6×6, shifted off Γ", "spin": "It was run without spin.", "outcome": "Each dopant gives 1 free electron to the host's conduction band, or 7.3×10²⁰ cm⁻³.", "undoped_gap_eV": 1.105, "gap_change_eV": -0.023, "conduction_edge": {"shift_eV": -0.082, "weight_kept_percent": 95, "on_the_dopant_percent": 5.6}, "valence_edge": {"shift_eV": -0.059, "weight_kept_percent": 99, "on_the_dopant_percent": 1.4}, "next_valleys": [{"band": "conduction", "at": "L", "from_the_edge_when_undoped_eV": 0.541, "change_eV": -0.021}], "free_electrons": {"with_the_dopant": {"fermi_level_above_the_conduction_edge_eV": 0.216, "fermi_level_above_the_valence_edge_eV": 1.298, "optical_mass_in_electron_masses": 0.377, "unscreened_plasma_energy_eV": 1.64}, "undoped_in_a_uniform_background": {"gap_change_eV": -0.025, "fermi_level_above_the_conduction_edge_eV": 0.239, "optical_mass_in_electron_masses": 0.349, "unscreened_plasma_energy_eV": 1.7}, "undoped_with_rigid_bands": {"fermi_level_above_the_conduction_edge_eV": 0.237, "optical_mass_in_electron_masses": 0.351, "unscreened_plasma_energy_eV": 1.7, "states_at_the_fermi_level_per_eV_cm3": 4.6e+21}}, "band_at_the_fermi_surface": {"slope_over_the_undoped_band's": 0.93, "at_each_pair_of_k_points": [0.85, 0.89, 0.98, 0.96], "with_only_the_seven_nearest_put_down_to_the_array": 0.93, "with_the_array's_own_slowing": 0.84, "weight_kept_percent": 78, "on_the_dopant_percent": 7.9, "mostly_in_its_shell": "s", "on_the_replaced_atom_when_undoped_percent": 1.5}, "scattering_potential_for_electrons_eV_ang3": 18.0}, "LAK, a meta-GGA made for gaps and bonding": {"k_mesh": "6×6×6, shifted off Γ", "spin": "It was run without spin.", "outcome": "Each dopant gives 1 free electron to the host's conduction band, or 7.3×10²⁰ cm⁻³.", "undoped_gap_eV": 1.112, "gap_change_eV": -0.008, "conduction_edge": {"shift_eV": -0.065, "weight_kept_percent": 95, "on_the_dopant_percent": 5.3}, "valence_edge": {"shift_eV": -0.057, "weight_kept_percent": 99, "on_the_dopant_percent": 1.4}, "next_valleys": [{"band": "conduction", "at": "L", "from_the_edge_when_undoped_eV": 0.451, "change_eV": -0.025}], "free_electrons": {"with_the_dopant": {"fermi_level_above_the_conduction_edge_eV": 0.203, "fermi_level_above_the_valence_edge_eV": 1.307, "optical_mass_in_electron_masses": 0.403, "unscreened_plasma_energy_eV": 1.58}, "undoped_in_a_uniform_background": {"gap_change_eV": -0.003, "fermi_level_above_the_conduction_edge_eV": 0.226, "optical_mass_in_electron_masses": 0.374, "unscreened_plasma_energy_eV": 1.64}, "undoped_with_rigid_bands": {"fermi_level_above_the_conduction_edge_eV": 0.226, "optical_mass_in_electron_masses": 0.374, "unscreened_plasma_energy_eV": 1.64, "states_at_the_fermi_level_per_eV_cm3": 5.1e+21}}, "band_at_the_fermi_surface": {"slope_over_the_undoped_band's": 0.93, "at_each_pair_of_k_points": [0.85, 0.89, 0.97, 0.96], "with_only_the_seven_nearest_put_down_to_the_array": 0.92, "with_the_array's_own_slowing": 0.83, "weight_kept_percent": 77, "on_the_dopant_percent": 7.8, "mostly_in_its_shell": "s", "on_the_replaced_atom_when_undoped_percent": 1.5}, "scattering_potential_for_electrons_eV_ang3": 10.0}, "agreement": "The methods agree on the number of free carriers. At the undoped lattice the gap narrows in HSE06 and TASK, and changes by no more than 0.01 eV in r²SCAN and LAK. Against the rigid bands', the optical mass changes by no more than 8% in HSE06, r²SCAN, TASK and LAK."}, "run_times": ["PBEsol relaxation of a doped cell in VASP, 6 runs (64 atoms): 155 to 340 s each on 8 vCPUs (AMD EPYC).", "r²SCAN relaxation of a doped cell in VASP (64 atoms): 531 s on 16 vCPUs (AMD EPYC).", "r²SCAN relaxation of a doped cell in VASP (64 atoms): 960 s on 32 vCPUs (AMD EPYC).", "r²SCAN bands of the doped cell in VASP (64 atoms): 508 s on 16 vCPUs (AMD EPYC).", "r²SCAN stress of the doped cell in VASP (64 atoms): 572 s on 16 vCPUs (AMD EPYC).", "r²SCAN stress of the undoped cell in VASP (64 atoms): 574 s on 16 vCPUs (AMD EPYC).", "r²SCAN bands of the undoped cell in VASP (64 atoms): 574 s on 16 vCPUs (AMD EPYC).", "r²SCAN bands of the undoped cell with carriers in a uniform background in VASP (64 atoms): 562 s on 16 vCPUs (AMD EPYC).", "TASK bands of the doped cell in VASP (64 atoms): 488 s on 16 vCPUs (AMD EPYC).", "TASK bands of the undoped cell in VASP (64 atoms): 514 s on 16 vCPUs (AMD EPYC).", "TASK bands of the undoped cell with carriers in a uniform background in VASP (64 atoms): 379 s on 16 vCPUs (AMD EPYC).", "LAK bands of the doped cell in VASP (64 atoms): 698 s on 16 vCPUs (AMD EPYC).", "LAK bands of the undoped cell in VASP (64 atoms): 354 s on 16 vCPUs (AMD EPYC).", "LAK bands of the undoped cell with carriers in a uniform background in VASP (64 atoms): 543 s on 16 vCPUs (Intel Xeon).", "HSE06 bands of the doped cell in VASP (64 atoms): 1,484 s on 32 vCPUs (AMD EPYC).", "HSE06 bands of the undoped cell in VASP (64 atoms): 912 s on 32 vCPUs (AMD EPYC).", "HSE06 bands of the undoped cell with carriers in a uniform background in VASP (64 atoms): 1,392 s on 32 vCPUs (AMD EPYC)."]}